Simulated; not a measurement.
{"material": "amorphous SiO₂/largely crystalline HfO₂ with an oxide layer of 50% Mg and 50% Sr, at 10.9×10¹⁴ cations/cm²", "family": "thinner and thicker dipole layers between amorphous silica and largely crystalline hafnia", "design": {"dopant": "Mg", "codopant": "Sr", "share": 50, "cations": 12}, "added_cations_1e14_per_cm2": {"Mg": 5.44, "Sr": 5.44}, "method": "Learned potentials made this structure. NEP89 quenched the two films, and PET-MAD relaxed them, and then, with every mass set to 25 u, melted the middle of the stack at 5000 K, held it at 3200 K for 4.5 ps, cooled it to 1400 K in 9 ps and then to 100 K, and relaxed it. r²SCAN at 500 eV (PAW, Γ point, dipole correction) then relaxed it for up to 12 steps, towards 0.12 eV/Å. Atoms tagged 0 stayed where the potentials put them, and those tagged 2 moved as one body. The undoped stacks' and crystalline oxides' values were calculated beforehand in the DFT code, with the same PAW files. A threshold shift is the vacuum step of a blank, which is the same stack with a layer of HfO₂, less this stack's. The blank's layer has as many cations as this one. What HSE06 adds to the blank is taken from a blank with eight. No cell was tested for whether bonds still join the silica to the hafnia.", "check_against_measurements": "At this dose the method failed its check. With La, Al and Y, mean shifts from the blank were 0.37 V off, where predicting no shift gives 0.29, though the three came out in the measured order. From the stack with no layer, which wasn't the check's zero, they were 0.20 V off. The measured values were interpolated or scaled from other doses, and the other elements and quantities are unchecked at this one. Measured with Mg alone, in other stacks: −0.2 V (Ritzenthaler et al., ICICDT 2015) and −0.5 V (Sato et al., VLSI Symposium 2008), both at unknown doses. Measured with Sr alone, in other stacks: the most negative of five caps of unknown dose (Kirsch et al., Applied Physics Letters, 2008), whose shifts were 0.25 to 0.6 V in size (Sivasubramani et al., VLSI Symposium 2007).", "limits": "There is no silicon channel, gate metal or fixed charge, and the layer was put at the interface by hand. The potentials have no explicit long-range electrostatics. PET-MAD's energies favour large dipoles more than r²SCAN's do, so it probably exaggerates differences between layers. The slab's free faces can set its gap. The melt's height is fixed by an assumed volume for each oxide, which the added thickness mostly repeats.", "note": "This is one small glass. Its step scatters from glass to glass by 0.6 to 1.2 V, depending on the layer, so only the mean of many is a prediction. A state's shares are as the DFT code divides it among the atoms, and another division would give other shares.", "zero_of_the_shifts": "The blank only adds HfO₂ to HfO₂, which should shift nothing, yet its vacuum step lies 0.41 ± 0.05 V from that of the stack with no layer, for an unknown cause. So the zero of these shifts is unsure by about that much, and those from the blank were mostly more negative than the measured ones.", "threshold_shift_of_all_cells_V": {"mean": -1.234, "standard_error": 0.091, "cells": 128, "mean_from_the_stack_with_no_layer": -0.824}, "r2SCAN": {"vacuum_step_hafnia_less_silica_eV": -0.31, "slab_gap_eV": 3.985, "highest_filled_state_shares": {"O": 0.95, "Si": 0.0, "Hf": 0.04, "Sr": 0.01, "Mg": 0.0}, "lowest_empty_state_shares": {"O": 0.66, "Si": 0.18, "Hf": 0.02, "Sr": 0.09, "Mg": 0.05}, "threshold_shift_V": -0.787, "largest_force_left_eV_per_angstrom": 0.051, "dopants": {"Mg": {"effective_coordination_number": 4.46, "oxygen_bond_angstrom": 2.033, "share_of_its_oxygens_on_Si": 0.32, "share_of_its_oxygens_on_Hf": 0.68}, "Sr": {"effective_coordination_number": 5.0, "oxygen_bond_angstrom": 2.52, "share_of_its_oxygens_on_Si": 0.6, "share_of_its_oxygens_on_Hf": 0.44}}, "Si_O_Si_bridges": 41, "oxygens_on_one_Si": 13, "O_O_bonds": 0}, "structure_from_the_learned_potentials": {"cell_angstrom": [10.5, 10.5, 30.0], "elements": "O O Si O Si Si Si O O O O Si O O O O O O O Si O Si O Si O Si Si O O Si O Si O O O O O Si O O Si O Si Si O O Si O O O O Si Si O O O Si O Si O O O O O O O O Si O Si Si O O O O O Hf O O Hf Hf Hf O O Hf O O O O O Hf O O Hf Hf Hf Hf O O O O O Hf O Hf O O O Hf O O O O O O O Hf Hf Hf Hf Hf O Hf Hf O O O O O O Hf O O Hf O O O Hf O O Hf O O O O O O Sr O O Mg O O O O Mg Sr Sr O Sr Mg Sr O Sr Mg Mg O Mg", "tags": "101011100100100101101010100100100100001110111010000001001110011101100010112121111111211222211212121111211221211222221111112121111111211112211111111111111111111111111111", "positions_angstrom": [[3.47, 1.116, 9.945], [4.858, 1.587, 7.69], [5.045, 6.945, 9.584], [4.294, 5.002, 6.769], [0.883, 2.685, 11.215], [2.639, 0.331, 11.125], [2.587, 9.945, 15.323], [9.667, 4.363, 6.173], [8.791, 8.791, 8.316], [2.591, 9.292, 11.081], [9.619, 6.216, 7.836], [8.195, 3.984, 6.794], [4.414, 6.164, 10.797], [8.882, 0.385, 5.222], [7.023, 5.058, 6.438], [9.655, 5.128, 10.574], [2.601, 3.229, 5.957], [3.668, 0.976, 12.352], [7.829, 3.273, 10.823], [2.325, 1.642, 6.058], [10.12, 9.49, 12.481], [7.65, 1.052, 6.068], [9.488, 1.117, 14.139], [9.894, 7.629, 8.573], [5.465, 1.031, 14.368], [5.708, 5.776, 7.026], [1.197, 8.036, 6.297], [0.864, 5.973, 12.622], [0.794, 8.129, 7.894], [0.125, 5.529, 6.743], [5.881, 8.22, 10.1], [8.999, 10.402, 8.322], [2.305, 1.253, 7.661], [3.26, 3.064, 13.835], [0.942, 1.291, 5.315], [7.701, 0.554, 7.62], [5.988, 5.991, 8.613], [3.509, 1.893, 8.568], [7.911, 8.813, 11.49], [5.625, 9.535, 12.489], [3.645, 2.778, 12.327], [0.524, 9.231, 5.444], [6.428, 9.401, 11.057], [4.717, 0.027, 13.399], [0.077, 3.468, 12.411], [8.339, 3.732, 8.391], [10.068, 10.138, 14.042], [3.242, 3.494, 8.577], [4.696, 9.592, 7.134], [5.389, 7.23, 6.364], [7.774, 2.646, 6.015], [4.857, 0.524, 6.432], [4.173, 8.086, 7.041], [8.727, 5.457, 13.015], [3.883, 7.493, 8.535], [3.593, 0.827, 5.449], [9.038, 3.745, 9.897], [2.904, 0.897, 16.04], [10.067, 5.113, 12.233], [1.544, 5.079, 7.403], [6.196, 0.616, 5.534], [10.446, 2.838, 9.884], [1.211, 1.097, 11.428], [10.125, 7.921, 10.214], [0.556, 6.672, 5.676], [9.356, 0.012, 9.951], [2.428, 3.266, 11.316], [10.387, 0.167, 5.802], [2.803, 8.039, 6.181], [2.924, 4.26, 7.172], [9.416, 9.245, 11.032], [10.269, 0.291, 7.412], [4.918, 2.709, 21.488], [8.364, 1.005, 21.94], [5.996, 4.494, 22.954], [1.713, 2.846, 18.286], [1.721, 6.24, 23.931], [5.789, 5.08, 18.302], [4.439, 2.558, 18.345], [6.658, 7.032, 18.127], [9.027, 8.126, 20.08], [5.77, 9.869, 18.932], [10.488, 4.028, 16.229], [8.33, 8.006, 22.022], [9.406, 0.991, 23.709], [7.406, 2.907, 20.294], [4.894, 6.979, 16.832], [5.994, 0.993, 22.962], [8.192, 2.741, 24.056], [3.05, 7.992, 23.893], [6.884, 6.246, 22.336], [3.634, 9.602, 14.121], [10.28, 5.716, 18.899], [1.721, 9.737, 23.935], [3.961, 7.96, 21.995], [6.884, 2.742, 22.337], [1.51, 2.884, 20.284], [8.19, 6.235, 24.052], [4.971, 6.222, 21.505], [0.482, 4.577, 20.923], [1.294, 8.978, 18.26], [2.87, 7.942, 20.14], [9.408, 4.492, 23.696], [2.36, 0.941, 20.187], [6.309, 3.143, 18.337], [3.046, 0.989, 23.882], [10.469, 2.733, 22.993], [9.363, 1.014, 17.746], [6.884, 9.743, 22.34], [8.342, 4.537, 22.005], [2.514, 6.26, 22.061], [8.189, 9.737, 24.062], [10.468, 6.239, 22.996], [10.468, 9.737, 23.004], [5.993, 7.993, 22.963], [0.681, 4.486, 24.769], [3.996, 4.499, 22.046], [3.934, 0.994, 22.053], [5.564, 5.19, 15.982], [9.052, 4.447, 20.078], [9.482, 5.536, 17.039], [7.444, 9.653, 20.266], [9.406, 7.992, 23.705], [1.564, 6.143, 20.05], [3.048, 4.493, 23.881], [2.445, 6.172, 18.175], [3.886, 9.99, 18.334], [2.522, 9.692, 22.083], [8.742, 7.776, 18.141], [3.722, 4.37, 16.131], [3.422, 7.968, 17.983], [4.961, 9.824, 21.298], [0.68, 0.992, 24.778], [8.616, 1.012, 19.62], [5.26, 7.896, 19.277], [2.59, 8.539, 16.125], [10.02, 2.519, 19.888], [1.72, 2.738, 23.929], [0.68, 7.986, 24.776], [6.827, 1.088, 18.508], [1.443, 9.528, 20.129], [2.959, 4.449, 20.171], [0.381, 7.728, 20.687], [2.521, 2.707, 22.104], [5.895, 5.795, 14.184], [7.729, 6.321, 20.17], [6.469, 0.293, 10.346], [7.644, 0.721, 15.956], [6.225, 3.165, 16.284], [9.97, 10.023, 20.065], [4.359, 2.431, 15.46], [10.415, 6.893, 15.989], [7.549, 6.023, 16.467], [1.139, 10.202, 14.571], [8.487, 3.926, 18.17], [3.348, 4.278, 18.12], [2.101, 7.042, 10.847], [6.422, 5.116, 12.013], [9.252, 9.249, 15.137], [8.015, 7.249, 14.383], [3.005, 1.241, 18.087], [0.92, 2.453, 14.656], [6.609, 9.055, 17.383], [2.028, 6.107, 15.244], [10.254, 8.632, 16.917], [10.263, 2.736, 17.743], [5.082, 3.102, 11.734], [6.385, 2.079, 10.741]]}, "structure_after_r2SCAN": {"cell_angstrom": [10.5, 10.5, 30.0], "elements": "O O Si O Si Si Si O O O O Si O O O O O O O Si O Si O Si O Si Si O O Si O Si O O O O O Si O O Si O Si Si O O Si O O O O Si Si O O O Si O Si O O O O O O O O Si O Si Si O O O O O Hf O O Hf Hf Hf O O Hf O O O O O Hf O O Hf Hf Hf Hf O O O O O Hf O Hf O O O Hf O O O O O O O Hf Hf Hf Hf Hf O Hf Hf O O O O O O Hf O O Hf O O O Hf O O Hf O O O O O O Sr O O Mg O O O O Mg Sr Sr O Sr Mg Sr O Sr Mg Mg O Mg", "tags": "101011100100100101101010100100100100001110111010000001001110011101100010112121111111211222211212121111211221211222221111112121111111211112211111111111111111111111111111", "positions_angstrom": [[3.445, 1.063, 9.904], [4.858, 1.587, 7.69], [4.993, 6.887, 9.581], [4.294, 5.002, 6.769], [0.876, 2.632, 11.158], [2.594, 0.258, 11.049], [2.399, 9.836, 15.173], [9.667, 4.363, 6.173], [8.791, 8.791, 8.316], [2.534, 9.222, 10.966], [9.619, 6.216, 7.836], [8.195, 3.984, 6.794], [4.32, 6.053, 10.731], [8.882, 0.385, 5.222], [7.023, 5.058, 6.438], [9.646, 5.085, 10.542], [2.601, 3.229, 5.957], [3.634, 0.869, 12.27], [7.871, 3.177, 10.81], [2.325, 1.642, 6.058], [10.083, 9.426, 12.41], [7.65, 1.052, 6.068], [9.335, 1.086, 13.96], [9.894, 7.629, 8.573], [5.324, 0.918, 14.337], [5.708, 5.776, 7.026], [1.197, 8.036, 6.297], [0.784, 5.9, 12.632], [0.794, 8.129, 7.894], [0.125, 5.529, 6.743], [5.841, 8.115, 10.155], [8.999, 10.402, 8.322], [2.305, 1.253, 7.661], [3.17, 2.914, 13.75], [0.942, 1.291, 5.315], [7.701, 0.554, 7.62], [5.988, 5.991, 8.613], [3.509, 1.893, 8.568], [7.876, 8.755, 11.455], [5.589, 9.441, 12.498], [3.615, 2.673, 12.263], [0.524, 9.231, 5.444], [6.382, 9.325, 11.061], [4.607, -0.084, 13.353], [0.047, 3.405, 12.343], [8.339, 3.732, 8.391], [9.909, 10.105, 13.925], [3.242, 3.494, 8.577], [4.696, 9.592, 7.134], [5.389, 7.23, 6.364], [7.774, 2.646, 6.015], [4.857, 0.524, 6.432], [4.173, 8.086, 7.041], [8.637, 5.376, 12.951], [3.883, 7.493, 8.535], [3.593, 0.827, 5.449], [9.051, 3.692, 9.877], [2.709, 0.784, 15.874], [10.0, 5.037, 12.209], [1.544, 5.079, 7.403], [6.196, 0.616, 5.534], [10.463, 2.807, 9.812], [1.183, 1.043, 11.377], [10.098, 7.883, 10.202], [0.556, 6.672, 5.676], [9.327, 0.001, 9.947], [2.419, 3.204, 11.243], [10.387, 0.167, 5.802], [2.803, 8.039, 6.181], [2.924, 4.26, 7.172], [9.37, 9.202, 10.988], [10.269, 0.291, 7.412], [4.574, 2.605, 21.212], [8.014, 0.915, 21.679], [5.642, 4.392, 22.695], [1.404, 2.73, 18.044], [1.367, 6.138, 23.672], [5.496, 4.996, 18.075], [4.152, 2.448, 17.934], [6.377, 6.944, 17.908], [8.71, 8.06, 19.859], [5.484, 9.798, 18.655], [10.236, 3.936, 16.002], [7.97, 7.904, 21.767], [9.052, 0.889, 23.449], [7.075, 2.825, 20.036], [4.618, 6.902, 16.61], [5.64, 0.891, 22.702], [7.838, 2.639, 23.796], [2.696, 7.89, 23.633], [6.53, 6.144, 22.076], [3.481, 9.489, 13.997], [9.981, 5.6, 18.639], [1.367, 9.635, 23.675], [3.622, 7.856, 21.749], [6.53, 2.64, 22.077], [1.183, 2.786, 20.038], [7.836, 6.134, 23.792], [4.627, 6.118, 21.243], [0.153, 4.484, 20.69], [0.994, 8.898, 18.028], [2.555, 7.832, 19.893], [9.054, 4.39, 23.436], [2.062, 0.848, 19.937], [6.024, 3.076, 18.083], [2.692, 0.888, 23.622], [10.115, 2.632, 22.733], [9.106, 0.898, 17.541], [6.53, 9.642, 22.08], [7.991, 4.438, 21.747], [2.174, 6.148, 21.804], [7.835, 9.636, 23.802], [10.114, 6.137, 22.736], [10.114, 9.635, 22.745], [5.639, 7.891, 22.703], [0.327, 4.385, 24.509], [3.648, 4.399, 21.797], [3.588, 0.888, 21.8], [5.283, 5.137, 15.732], [8.737, 4.36, 19.838], [9.184, 5.414, 16.789], [7.119, 9.576, 20.02], [9.052, 7.89, 23.445], [1.24, 6.042, 19.795], [2.694, 4.391, 23.621], [2.134, 6.08, 17.928], [3.593, 9.882, 18.104], [2.18, 9.592, 21.831], [8.453, 7.699, 17.928], [3.444, 4.331, 15.912], [3.159, 7.856, 17.78], [4.62, 9.717, 21.051], [0.326, 0.89, 24.518], [8.307, 0.922, 19.388], [4.984, 7.826, 19.04], [2.334, 8.415, 15.928], [9.699, 2.429, 19.66], [1.366, 2.637, 23.67], [0.326, 7.884, 24.517], [6.544, 1.014, 18.247], [1.123, 9.43, 19.891], [2.629, 4.336, 19.906], [0.057, 7.626, 20.437], [2.178, 2.606, 21.853], [5.674, 5.775, 13.954], [7.411, 6.228, 19.914], [6.409, 0.206, 10.332], [7.43, 0.644, 15.756], [6.008, 3.146, 16.04], [9.66, 9.937, 19.849], [4.175, 2.324, 15.446], [10.066, 6.811, 15.748], [7.26, 5.94, 16.245], [0.966, 10.151, 14.445], [8.195, 3.813, 17.916], [3.038, 4.179, 17.867], [2.048, 6.957, 10.898], [6.368, 5.031, 11.886], [9.042, 9.228, 14.981], [7.818, 7.228, 14.235], [2.702, 1.127, 17.893], [0.836, 2.346, 14.575], [6.325, 8.973, 17.126], [1.728, 6.024, 15.089], [9.965, 8.53, 16.733], [9.956, 2.641, 17.517], [5.066, 2.987, 11.694], [6.458, 1.96, 10.856]]}, "run_times": ["melt and quench of 2 cells with the learned potential PET-MAD, 64 runs (168 atoms): 3,238 to 5,884 s each on 4 vCPUs (AMD EPYC, Intel Xeon).", "r²SCAN relaxation, 128 runs (168 atoms): 125 to 979 s each on 16 vCPUs (AMD EPYC, Intel Xeon).", "HSE06 single point, 4 runs (168 atoms): 448 to 914 s each on 16 vCPUs (AMD EPYC, Intel Xeon)."]}